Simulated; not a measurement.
{"material": "amorphous SrTiO₃", "defect": "interstitial Na", "method": "These results are calculated by density functional theory, in the hybrid HSE06 unless a key names another functional. The film is modelled by 6 periodic cells, with no surface, which were chosen from 8 for a low energy and a wide gap. First the learned potential PET-MAD-S 1.6 quenched them from the melt at about 60 K/ps, with springs to keep hot anions from pairing. r²SCAN then aged each by keeping whichever of over 100 local disturbances lowered it, and r²SCAN+rVV10 relaxed it to zero stress. Plain r²SCAN then relaxed its atoms once more. Each site is a random hollow of a cell. The film only relaxes about the defect, and isn't melted or annealed with it, so an impurity that was there during growth may be bonded otherwise. The search can move the defect by a bond or more, and to another place at each charge. Our plane-wave PAW DFT code relaxed each charge at fixed volume and spin, first in r²SCAN (500 eV) from distorted starts and from the neighbouring charges' structures, and then in HSE06 (450 eV) from the best of those, at Γ. Spin–orbit coupling and zero-point motion are left out. Charged cells have Kumagai and Oba's correction, and vertical levels that of Gake et al., both in our own code, with the film's dielectric constants from perturbation theory in r²SCAN, at Γ in one to three of its cells.", "known_error": "In our tests, mostly on vacancies, H and main-group guests in oxides and nitrides, a site's thermodynamic level in HSE06 moved by 0.05 eV in VASP at the same structures (root mean square), by 0.2 in a cell four times as large, and by 0.2 with 60% more starts, which moved a mean of six sites by 0.1. Most hardly moved, and a few by 1 eV or more. Those starts moved HSE06's vertical levels by 0.4 eV, and formation energies in both HSE06 and r²SCAN by 0.2, apart from two sites in Si₃N₄. Where we compared them, HSE06's gaps of such cells lay from about 1.5 eV under measured ones (SiO₂ and AlN) to about 1 over (Nb₂O₅), so whether a level near an edge is in a real film's gap isn't settled.", "check_against_measurements": "In HSE06, eleven vertical levels in amorphous oxides were 0.9 eV from measured absorption, photoemission and detrapping energies (root mean square), which misses our bar of 0.6, though an absorption also has the attraction that these leave out. The error in a change was 1.2 eV, against 2.1 for predicting none. HSE06's thermodynamic levels in two silicate glasses failed against redox potentials in melts: under 80% of pairs were in order, and changes were worse than predicting none. A melt compensates each charge and these cells don't, and the errors follow the defect's charge, by about 1 eV for each unit.", "definitions": "A level is the Fermi level at which two relaxed charges are equal in energy, whatever barrier lies between them. A vertical level keeps the atoms of its first charge, and has no attraction between electron and hole. Each method's edges are its own highest filled and lowest empty levels of the same cell with nothing added. They can be tail states, and they and the film's own traps can lie on the miscoordinated atoms that a fast quench leaves. U is the level at which a charge gains an electron less that at which it loses one. It is given only at sites where every carrier is on or beside the defect, and the spin on the Na changes in both steps with no bond between anions made or broken, so its mean needn't be the difference of the mean levels. A carrier counts as spread if under about half of it lies in a sphere of 15 atoms' volume. So small a cell can't hold a shallow, hydrogen-like state. A state with no unpaired electron is spin-restricted. Each method has its own state of each charge, which is the lowest that it found, except that one with a spread carrier has to be 0.7 eV lower to count, and one with a carrier trapped elsewhere 0.5 eV. Charges that weren't tried can be lower, as the film itself can trap further carriers. A bond is any contact within 0.45 Å of the covalent radii's sum that no third atom bridges at over 80°. Formation energies have the Fermi level at the method's own valence edge, and exchange atoms with bcc Na. They leave out what the glass itself gained, where undoing the defect shows a gain. If the Na held all the change, its formal valence would be the charge.", "charges_tried": ["+1", "0"], "sites": 6, "levels": [{"charges": "+1/0", "above_valence_edge_in_hse06_ev": {"mean": 3.88, "standard_deviation": 0.17, "sites": 6}, "below_conduction_edge_in_hse06_ev": {"mean": 0.93, "standard_deviation": 0.08, "sites": 6}, "above_valence_edge_by_site_in_hse06_ev": [3.86, 4.16, 3.68, 3.78, 3.98, 3.81], "above_valence_edge_where_all_carriers_are_on_or_beside_the_defect_in_hse06_ev": {"mean": 4.01, "standard_deviation": 0.21, "sites": 2}, "above_valence_edge_in_r2scan_ev": {"mean": 3.24, "standard_deviation": 0.17, "sites": 6}, "notes_on_hse06": ["At 4 of the 6 sites a carrier lies mainly on the film's atoms beyond the defect's first neighbours at charge 0, in a trap that the film has anyway or that the defect made.", "At 2 of the 6 sites the spin changes on the atoms beside the Na, and hardly on the Na itself."]}], "vertical_levels": [{"from_charge": "0", "to_charge": "+1", "above_valence_edge_in_hse06_ev": {"mean": 2.83, "standard_deviation": 0.27, "sites": 2}, "below_conduction_edge_in_hse06_ev": {"mean": 2.07, "standard_deviation": 0.13, "sites": 2}, "above_valence_edge_by_site_in_hse06_ev": [2.64, 3.02, null, null, null, null], "notes_on_hse06": ["At 4 of the 6 sites there is no value, as a carrier lay away from the defect, the orbital nearest the gap wasn't the defect's, the changed state wasn't found on it, or a calculation failed. The mean leaves such sites out."]}], "states_in_hse06": [{"charge": "+1", "sites_where_it_is_the_lowest_of_the_charges_tried_somewhere_in_the_gap": 6, "sites_by_unpaired_electrons": {"0": 6}, "bonds_of_the_added_Na": {"O": {"mean_number": 5.2, "mean_length_angstrom": 2.4}, "Sr": {"mean_number": 0.2, "mean_length_angstrom": 3.5}}, "formation_energy_in_r2scan_ev": {"mean": -3.14, "standard_deviation": 0.43, "sites": 6}}, {"charge": "0", "sites_by_where_its_carriers_lie": {"some trapped elsewhere in the film": 4, "on or beside the defect": 2}, "sites_where_it_is_the_lowest_of_the_charges_tried_somewhere_in_the_gap": 6, "sites_by_unpaired_electrons": {"1": 6}, "sites_by_element_with_most_spin": {"Ti": 6}, "the_guests_spin_and_bonds_are_of": "the 2 of these sites with no carrier elsewhere", "spin_on_the_added_Na_where_the_state_has_unpaired_electrons": {"mean": 0.0, "standard_deviation": 0.0, "sites": 2}, "bonds_of_the_added_Na": {"O": {"mean_number": 5.5, "mean_length_angstrom": 2.4}}, "formation_energy_in_r2scan_ev": {"mean": 0.11, "standard_deviation": 0.41, "sites": 6}}], "film": {"cells": 6, "atoms_in_a_cell": {"O": 63, "Sr": 21, "Ti": 21}, "atoms_of_all_its_cells_by_number_of_bonds_in_r2scan": {"O": {"2": 2, "3": 56, "4": 251, "5": 65, "6": 4}, "Sr": {"4": 1, "5": 1, "6": 40, "7": 49, "8": 28, "9": 6, "11": 1}, "Ti": {"4": 16, "5": 76, "6": 34}}, "density_in_r2scan_rvv10_g_per_cm3": 4.22, "static_dielectric_constant_in_r2scan": 15.33, "electronic_dielectric_constant_in_r2scan": 3.77, "gap_in_hse06_ev": 4.81, "gap_in_r2scan_ev": 3.46, "cells_found_to_trap_one_hole_stably_with_nothing_added_in_hse06": "6 of 6", "level_of_that_hole_above_valence_edge_in_hse06_ev": {"mean": 0.97, "standard_deviation": 0.1, "sites": 6}, "cells_found_to_trap_one_electron_stably_with_nothing_added_in_hse06": "6 of 6", "level_of_that_electron_above_valence_edge_in_hse06_ev": {"mean": 4.03, "standard_deviation": 0.15, "sites": 6}}, "run_times": ["a batch of r²SCAN relaxations in our DFT code, 46 runs (105 to 106 atoms): 13 to 859 s each on 16 vCPUs (AMD EPYC).", "a batch of HSE06 relaxations in our DFT code, 24 runs (105 to 106 atoms): 43 to 670 s each on 16 vCPUs (AMD EPYC).", "a batch of HSE06 single points in our DFT code, 2 runs (106 atoms): 42 to 44 s each on 16 vCPUs (AMD EPYC)."]}